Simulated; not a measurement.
{"formula": "KYVBr6", "space_group": "P-31c", "property": "effective masses", "method": {"name": "r²SCAN+U+rVV10 without spin–orbit coupling or phonons, as the bare bands' conductivity masses, averaged over each edge's carriers at 300 K", "program": "The DFT code and BoltzTraP2 26.3.1"}, "notes": ["A carrier's mass is the harmonic mean over directions.", "The distance to the next band is the least at one k-point, among the states within 0.1 eV of the edge.", "A density-of-states mass is that of one band with both spins which would hold as many carriers.", "The moments are held in their order, which a real crystal may have lost at 300 K. Another order, even of nearly the same energy, can halve or double a heavy mass.", "These masses can depend strongly on the U, and with the same U two codes differed by a quarter in one of our tests. Real carriers in such a crystal may hop as small polarons, which are left out.", "Coordinates of k are in the reciprocal axes of the conventional cell.", "The remaining notes are on the crystal's structure and ground state.", "In our tests on five chlorides and bromides, the gap in r²SCAN with a U was up to 1.5 eV too narrow.", "r²SCAN+U+rVV10 can choose the wrong magnetic order, or give one to a crystal that really has none."], "caution": "Some of these results are doubtful; see the notes after them.", "structure": {"cell": {"a": 7.011, "c": 13.975}, "sites": [["K", "2b", 0, 0, 0], ["Y", "2c", "1/3", "2/3", 0.25], ["V", "2d", "2/3", "1/3", 0.25], ["Br", "12i", 0.0146, 0.3737, 0.6378]], "relaxed_in": "r²SCAN+U+rVV10 (U = 1 eV on V)", "starting_structure": "a calculated one from the Alexandria database"}, "values": {"electron_mass_mₑ": 9.2, "electron_masses_by_direction_mₑ": {"in the ab plane": 7.5, "along c": 17}, "electron_density_of_states_mass_mₑ": 8.5, "effective_density_of_conduction_states_at_300_K_per_cm3": 6.2e+20, "conduction_bottom_at": "M", "distance_to_the_next_conduction_band_of_its_spin_eV": 0.0, "distance_to_the_conduction_bottom_of_the_other_spin_eV": 0.08, "hole_mass_mₑ": 26, "hole_masses_by_direction_mₑ": {"in the ab plane": 27, "along c": 23}, "hole_density_of_states_mass_mₑ": 16, "effective_density_of_valence_states_at_300_K_per_cm3": 1.5e+21, "valence_top_at": "near k = (0.51, −0.03, 0.38)", "distance_to_the_next_valence_band_of_its_spin_eV": 0.0, "distance_to_the_valence_top_of_the_other_spin_eV": 1.61}, "ground_state": {"method": "r²SCAN+U+rVV10", "program": "dft", "energy_above_hull_meV_per_atom": 30, "magnetic_order": "ferromagnetic", "kind_of_order_is_decided_in_this_method": false}, "notes_on_the_results": {"notes": ["The valence band comes within 0.02 eV of its top at M too.", "HSE06 puts a band edge in another valley, so the masses may differ from these.", "The remaining notes are on the crystal's structure and ground state.", "The magnetic order is undecided, since the lowest states are too close to rank with confidence. The spins lie 7.0 Å or more apart and hardly couple, so they would be paramagnetic at all but the lowest temperatures."], "on_the_method": {"known_error": "We have no test on magnets or on bands as narrow as its electrons' and holes', whose masses depend strongly on the functional and the U, and whose real carriers often hop as small polarons."}}, "run_times": {"this_property": ["r²SCAN+U+rVV10 single point with band energies, 6 runs (18 atoms, 75 k-points, spin-polarised): from 10 s (bands at 15 k-points) to 2.8 min (bands at 320 k-points) on 16 vCPUs, summing to 5.1 min.", "BoltzTraP2, band interpolation and Boltzmann transport (18 atoms, 20 bands, 94 irreducible k-points): 5 s on 4 vCPUs (AMD EPYC).", "Together these used 82 vCPU-minutes."]}}